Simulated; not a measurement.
{"formula": "Hg2CdZnS4", "space_group": "I-42m", "property": "Seebeck coefficient against doping and temperature", "of": {"carriers": "holes"}, "method": {"name": "Boltzmann equation at a constant relaxation time, on HSE06's bands with spin–orbit coupling, as our own script fitted them to its levels and r²SCAN's", "program": "The DFT code and BoltzTraP2 26.3.1", "known_error": "In our tests on 16 doped crystals with gaps under 1 eV in r²SCAN, it missed 66 measured coefficients by 20 μV/K in the median, and nine in ten by under 70."}, "notes": ["BoltzTraP2 interpolated the bands from 158 k-points that symmetry leaves distinct, and misses further points near the edges by about 1 meV.", "Each mass is that of one parabolic band with as many holes and the same conductivity or Seebeck coefficient.", "The values without an axis are for grains of all orientations side by side.", "While one sign of carrier conducts, the coefficient depends on how the relaxation time changes with energy, and not on its length. The second set of values has scattering in proportion to the density of states, which in doped crystals missed measurements by more, nearly always falling short, and sometimes had the wrong sign.", "Doping only moves the Fermi level in the static crystal's bands, which is crude at 10²¹ per cm³. Phonon drag and polarons are left out, and whether the crystal can be so doped or so heated isn't calculated."], "caution": "Some of these results are doubtful; see the notes after them.", "structure": {"cell": {"a": 5.783, "c": 11.514}, "sites": [["Hg", "4d", 0, 0.5, 0.25], ["Cd", "2a", 0, 0, 0], ["Zn", "2b", 0, 0, 0.5], ["S", "8i", 0.2349, 0.2349, 0.3835]], "relaxed_in": "r²SCAN", "starting_structure": "a calculated one from the Alexandria database"}, "values": {"net_doping_per_cm3": [1e+18, 1e+19, 1e+20, 1e+21], "seebeck_coefficient_microvolt_per_K": {"300 K": [543, 347, 169, 62], "600 K": [656, 458, 268, 113], "900 K": [719, 522, 327, 152]}, "seebeck_coefficient_with_scattering_by_density_of_states_microvolt_per_K": {"300 K": [476, 281, 109, 36], "600 K": [579, 382, 195, 69], "900 K": [629, 446, 254, 98]}, "seebeck_coefficient_by_axis_microvolt_per_K": {"a": {"300 K": [541, 344, 165, 63], "600 K": [653, 456, 265, 114], "900 K": [718, 521, 326, 153]}, "c": {"300 K": [549, 353, 178, 60], "600 K": [661, 464, 272, 111], "900 K": [720, 523, 327, 149]}}, "conductivity_over_relaxation_time_1e18_per_ohm_m_s": {"300 K": [0.037, 0.37, 3.6, 33], "600 K": [0.035, 0.35, 3.4, 32], "900 K": [0.033, 0.33, 3.3, 32]}, "conductivity_over_relaxation_time_by_axis_1e18_per_ohm_m_s": {"a": {"300 K": [0.038, 0.38, 3.6, 32], "600 K": [0.035, 0.35, 3.4, 32], "900 K": [0.033, 0.33, 3.3, 31]}, "c": {"300 K": [0.035, 0.35, 3.5, 34], "600 K": [0.035, 0.35, 3.5, 34], "900 K": [0.034, 0.34, 3.4, 32]}}, "undoped_seebeck_coefficient_microvolt_per_K": {"900 K": -502}, "undoped_seebeck_coefficient_with_scattering_by_density_of_states_microvolt_per_K": {"900 K": -751}, "undoped_seebeck_coefficient_by_axis_microvolt_per_K": {"a": {"900 K": -509}, "c": {"900 K": -488}}, "undoped_conductivity_over_relaxation_time_1e18_per_ohm_m_s": {"900 K": 0.0013}, "undoped_conductivity_over_relaxation_time_by_axis_1e18_per_ohm_m_s": {"a": {"900 K": 0.0013}, "c": {"900 K": 0.0012}}, "undoped_carriers_of_each_sign_per_cm3": {"900 K": 6100000000000000.0}, "fermi_level_below_the_valence_band_top_eV": {"300 K": [-0.1, -0.03, 0.04, 0.2], "600 K": [-0.25, -0.13, 0.0, 0.19], "900 K": [-0.44, -0.26, -0.07, 0.16]}, "conductivity_mass_in_electron_masses": {"300 K": [0.76, 0.76, 0.78, 0.86], "600 K": [0.81, 0.81, 0.82, 0.87], "900 K": [0.85, 0.85, 0.85, 0.89]}, "seebeck_mass_in_electron_masses": {"300 K": [1.5, 1.5, 1.6, 2.1], "600 K": [1.8, 1.8, 1.8, 2.1], "900 K": [1.9, 1.9, 1.9, 2.1]}, "highest_power_factor_over_relaxation_time_1e10_W_per_m_K2_s": {"300 K": 13, "600 K": 42, "900 K": 73}, "doping_at_that_power_factor_per_cm3": {"300 K": 7e+20, "600 K": 1e+21, "900 K": 1e+21}, "seebeck_coefficient_at_that_power_factor_microvolt_per_K": {"300 K": 75, "600 K": 113, "900 K": 152}, "with_a_coefficient_of_at_least_100_microvolt_per_K": {"highest_power_factor_over_relaxation_time_1e10_W_per_m_K2_s": {"300 K": 12}, "doping_at_that_power_factor_per_cm3": {"300 K": 4e+20}, "seebeck_coefficient_at_that_power_factor_microvolt_per_K": {"300 K": 101}}, "gap_of_these_bands_eV": 1.38}, "ground_state": {"method": "r²SCAN", "program": "dft", "energy_above_hull_meV_per_atom": 24, "magnetic_order": "none"}, "notes_on_the_results": {"notes": ["The bands are r²SCAN's, corrected by a fit to HSE06's own levels at 53 k-points. Near the edges the fit misses a point that is left out of it by about 6 meV, on average.", "The bands have a gap of 1.38 eV, against a gap of 0.75 eV in r²SCAN with spin–orbit coupling.", "Within 0.3 eV of their top, the valence bands have maxima at Γ (one valley, shared by 2 bands) and at Γ (one valley, 0.13 eV lower).", "At 900 K and light doping, the undoped crystal's own electrons and holes shrink the second set's values, which then hang on the gap.", "The undoped values hang on the gap, and the coefficient above all on the assumption that electrons and holes have the same relaxation time. At 900 K they hold only for a perfect crystal, since a real one's defects can outnumber so few carriers. At 900 K the coefficient can be tens of μV/K off, since the sums count no state over 18 kT from the Fermi level. At 300 and 600 K the gap is too wide for the sums to give them.", "The highest power factor is sought among the dopings of 10¹⁷ to 10²¹ per cm³ that give the coefficient the carriers' own sign, and leave the Fermi level within 0.5 eV of the gap. At 600 and 900 K it is still rising at one of those limits. At 300 K its coefficient is under 100 μV/K in size, so the carriers' own conduction of heat would leave a poor thermoelectric.", "The remaining notes are on the crystal's structure and ground state.", "Without spin–orbit coupling, a narrow gap in r²SCAN of a compound of Sb, Te, Hg or Tl can be too wide as well as too narrow."]}, "run_times": {"this_property": ["r²SCAN+SOC single point with band energies, 4 runs (8 atoms, 5×5×5 k-mesh): from 14 s (bands at 20 k-points) to 26 s (bands at 66 k-points) on 16 vCPUs (AMD EPYC), summing to 80 s.", "r²SCAN+SOC single point with band energies (8 atoms, 5×5×5 k-mesh, bands at 5 k-points): 48 s on 4 vCPUs (AMD EPYC).", "Gaussian-process model of a hybrid's correction to the bands, 3 runs: 1 to 2 s each on 4 vCPUs (AMD EPYC), summing to 4 s.", "HSE06+SOC single point with band energies, 2 runs (8 atoms, 16 k-points, light settings): 3.2 min (bands at 20 k-points) and 4.0 min (bands at 28 k-points) on 16 vCPUs (AMD EPYC).", "BoltzTraP2, band interpolation and Boltzmann transport (8 atoms, 10 bands, 158 irreducible k-points): 7 s on 4 vCPUs (AMD EPYC).", "BoltzTraP2, band interpolation and search for valleys (8 atoms, 10 bands, 158 irreducible k-points): 7 s on 4 vCPUs (AMD EPYC).", "Together these used 2.4 vCPU-hours."]}}